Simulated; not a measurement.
{"formula": "Ba2NiIrGa6", "space_group": "R-3m", "property": "optical response and colour of a metal", "method": {"name": "r²SCAN", "program": "dft", "known_error": "In our tests on 21 metals, its reflectance near 633 nm missed the measured one by 4 percentage points in the median, but by 19 to 28 in copper, TiN and AuAl₂, and in an earlier test by 38 in VN."}, "notes": ["The spectrum is that of independent particles, without local fields or spin–orbit coupling. The free electrons' damping isn't calculated, but taken as 0.1 eV. The transitions between bands are smeared by 0.1 eV, and their lifetimes, which would smooth peaks and dips, are left out.", "A reflectance is a flat surface's at normal incidence, and the colour is that of its mirror reflection in daylight. They and ε are means over polarisations. The film is free-standing and has that mean ε, and the sunlight is AM1.5G. The sphere is far smaller than the wavelength, and a value for a range is a mean over photon energy.", "The lowest plasmon is taken as the first energy at which ε₁ rises through zero with an ε₂ under 2, or under 5 if that zero is sharp. The strongest peak of energy loss can lie far higher. Over 8 eV ε₁ often grazes zero, so the plasmon can be many eV wide, and another zero could have counted. Its energy hasn't been tested against measurement."], "structure": {"cell": {"a": 6.598, "c": 17.128}, "sites": [["Ba", "6c", 0, 0, 0.2857], ["Ni", "3a", 0, 0, 0], ["Ir", "3b", 0, 0, 0.5], ["Ga", "18h", 0.1368, 0.8632, 0.1069]], "relaxed_in": "r²SCAN", "starting_structure": "a calculated one from the Alexandria database"}, "values": {"unscreened_plasma_energy_of_free_electrons_eV": 2.21, "least_unscreened_plasma_energy_over_polarisations_eV": 2.1, "polarisation_of_plasmon_and_onset": "none, as they are those of the mean ε", "lowest_plasmon_eV": 12.21, "interband_onset_eV": null, "reflectance_percent": {"450 nm": 54, "550 nm": 54, "633 nm": 53, "650 nm": 52}, "permittivity_at_633_nm": {"ε1": 5.9, "ε2": 21}, "interband_ε2": {"0.5 eV": 35, "0.75 eV": 48, "1 eV": 37, "1.25 eV": 30, "1.5 eV": 25, "2 eV": 22, "3 eV": 15, "5 eV": 6.2}, "colour_CIELAB": {"L*": 79, "a*": 1, "b*": 0, "C*": 1}, "sunlight_absorbed_by_an_opaque_piece_percent": 44, "daylight_through_a_10_nm_film_percent": 21, "width_of_hyperbolic_range_eV": 0.0, "absorption_of_a_small_sphere_in_water_um2_per_um3": {"400 to 700 nm": 14, "700 to 1350 nm": 4.8}, "mean_interband_ε2_from_800_to_2500_nm": 36}, "ground_state": {"method": "r²SCAN", "program": "dft", "energy_above_hull_meV_per_atom": 39, "magnetic_order": "none"}, "notes_on_the_results": {"notes": ["The free electrons' plasma energy is 2.21 eV (2.3 across c and 2.1 along c). The mean ε₁ first rises through zero at 0.28 eV, but with an ε₂ of 68 that is too damped to count as a plasmon. The lowest zero that is sharp, or has little loss, is the plasmon at 12.21 eV.", "Up to 8 eV, the mean ε₂ of the transitions between bands has a local peak of 50 at 0.8 eV. It is already over 1 at 0.3 eV, the lowest energy that is looked at, so no onset is given. A clear window, in which it stays under 1 just above the plasmon, is looked for only where the plasmon lies under 5 eV.", "At 633 nm, by axis, ε is 11 + 22i across c and −5.2 + 20i along c. Depending on the polarisation, it reflects 50% across c and 59% along c, a contrast of 9 points.", "The absorption of a small sphere of it in water has no strong, clear peak between 0.5 and 5 eV, but rises to 79 μm² per μm³ by 5 eV. The sphere's plasmon needs ε₁ near −3.5 and a small ε₂.", "From 1.31 eV to 2.53 eV, ε₁ is negative for one polarisation and positive for another, and that is the widest of several such stretches. But to count as hyperbolic it has to be larger in size than ε₂ in both, and no such range is 0.05 eV wide. Within that stretch it comes nearest at 1.60 eV, where ε is 7.8 + 19i across c and −9.1 + 26i along c."]}, "run_times": {"this_property": ["r²SCAN single point with independent-particle optics (10 atoms, 7×7×7 k-mesh, 149 bands, k·p interpolation between the k-points): 1.8 min on 4 vCPUs (AMD EPYC)."]}}